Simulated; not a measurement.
{"formula": "CsTlNbBr6", "space_group": "C2/c", "property": "magnetic ground state among collinear orders", "method": {"name": "r²SCAN+rVV10", "program": "dft", "known_error": "On insulators without a U in our tests, it told rightly whether a magnet has a net moment or is an antiferromagnet in 124 of 135, missed measured ordered moments by 0.4 μB on average, and gave an order to 9 of 22 that really have none. Its competing phases and elements may have used any of our builds. Put on one zero, their energies agreed within 0.13 meV per atom in nine of ten, but about one magnetic run in fifty ended in another state."}, "notes": ["The moments are spins alone, and a site's is that within a sphere whose radius is about 0.4 of its atom's shortest bond. That holds only a third to three quarters of a 4d or 5d ion's spin.", "The values with spin–orbit coupling rest on a further run, with no atom moved and the spins started along c. All the others leave it out.", "Without a U, the gap in r²SCAN+rVV10 of a compound with moments on an open d shell can be several times too narrow."], "caution": "Some of these results are doubtful; see the notes after them.", "values": {"magnetic_order": "ferromagnetic", "kind_of_order_is_decided_in_this_method": false, "net_moment_μB_per_formula_unit": 1.0, "magnetisation_T": 0.035, "site_moments_μB": {"Nb": 0.69}, "with_spin_orbit": {"sizes_of_spin_moments_μB": {"Nb": 0.69}, "net_spin_moment_μB_per_formula_unit": 1.0}, "without_it_on_the_same_k_points": {"sizes_of_spin_moments_μB": {"Nb": 0.69}, "net_spin_moment_μB_per_formula_unit": 1.0}, "list_of_orders": [{"order": "parallel spins", "energy_meV_per_magnetic_atom": 0}, {"order": "spins opposed in none of the Nb–Nb pairs at 7.11 Å and half at 7.70 Å", "energy_meV_per_magnetic_atom": 0.1}, {"order": "spins opposed in none of the Nb–Nb pairs at 7.11 Å and all at 7.70 Å", "energy_meV_per_magnetic_atom": 0.3}, {"order": "spins opposed in half of the Nb–Nb pairs at 7.11 Å and none at 7.70 Å", "energy_meV_per_magnetic_atom": 1.5}, {"order": "spins opposed in all of the Nb–Nb pairs at 7.11 Å and all at 7.70 Å", "energy_meV_per_magnetic_atom": 2.0}]}, "structure": {"cell": {"a": 8.681, "b": 11.274, "c": 13.771, "beta": 95.61}, "sites": [["Cs", "4a", 0, 0, 0], ["Tl", "4e", 0, 0.2581, 0.25], ["Nb", "4e", 0, 0.6532, 0.25], ["Br", "8f", 0.1561, 0.4882, 0.3448], ["Br", "8f", 0.1783, 0.192, 0.8459], ["Br", "8f", 0.1792, 0.3385, 0.6127]], "relaxed_in": "r²SCAN+rVV10", "starting_structure": "a calculated one from the Alexandria database"}, "ground_state": {"method": "r²SCAN+rVV10", "program": "dft", "energy_above_hull_meV_per_atom": 98}, "notes_on_the_results": {"notes": ["By their coarse meshes of k-points, the list's energies can be several meV off.", "The crystal's relaxation began in space group P-31c with 18 atoms in the primitive cell, and didn't keep that symmetry.", "The magnetic order is undecided, since the lowest states are too close to rank with confidence. One of them has opposed spins and no net moment, and the values are for another.", "This is the lowest state found from 24 collinear starts. The list's distances and energies, per Nb, are from rougher runs with fewer k-points, on one structure close to the final one. In the rougher runs, an opposed order at +1.5 meV per Nb has a gap in r²SCAN+rVV10 that is 0.12 eV wider than parallel spins'. The list leaves out further states, from +2.1 up.", "Parallel spins gain 89 meV per Nb by a distortion that changes the crystal's symmetry, to which an opposed order led."]}}